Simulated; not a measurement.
{"formula": "Ag2MgMnO4", "space_group": "P2/m", "property": "lattice thermal conductivity", "of": {"temperature_K": 300}, "method": {"name": "the phonons' Boltzmann equation with three-phonon, four-phonon and isotope scattering but none by spins, and wave-like tunnelling between branches, on forces from r²SCAN+U", "program": "The DFT code, phono3py 4.13 and FourPhonon 1.3, with our own scripts for the force constants", "known_error": "In our test of r²SCAN near 300 K on 44 crystals that are bonded in three dimensions, it lay typically 13% above single crystals' measured values and 50% above polycrystals', and one in ten was off by a factor of 2. None of those was a metal or a magnet, or held hydrogen."}, "notes": ["The conductivity is a mean over directions, for the perfect lattice as it is at 0 K, whether or not that survives to this temperature.", "The force constants were fitted to the forces in 86 randomly displaced supercells, with Born charges found by perturbation theory with PBEsol+U, on the crystal as relaxed in that, with a U of 3.9 eV on Mn.", "The forces are those of the antiferromagnetic state that was calculated, at 0 K. Heat that the spins carry is left out, and so is their scattering of phonons. That scattering would lower the lattice's part, above all where the spins are disordered. In our test at 300 K, MnF₂, MnO and MnTe, and NiO and Fe₂O₃ with a U, came out at 0.7 to 1.4 times their measured conductivities, but Cr₂O₃ at 3.4 times.", "The strongest bonds set the cubic forces' share, which says little of a loosely held atom.", "The carriers' medians are weighted by the heat that each mode carries, and that of the free path needn't be the product of the other two. These medians follow whichever modes still carry the heat, so more scattering can raise them.", "Branches are counted from the lowest at each wavevector.", "The phonons' mesh has 1,071 wavevectors, and a listed mode's share of the heat is that of all its equivalent wavevectors together. The modes nearest Γ also stand for the longer waves that the mesh misses, so their shares, and those of the lowest frequencies, depend on the mesh. The four-phonon rates are sampled at random, so the lifetime and share of a mode that is scattered mostly that way can be far off.", "Tunnelling between branches is in the conductivity, and is left out of the shares of the heat and of the medians.", "The grains' walls are taken to scatter every phonon. The values by axis within one grain include tunnelling.", "The crystal is taken as perfectly ordered, and any mixing of its elements on one kind of site, as in a solid solution, would usually lower the conductivity, and greatly if their masses differ widely.", "An element's sites are numbered in the order in which the structure lists them.", "The heat capacity and the diffusivity too are the vibrations' alone.", "Wavevectors q are in the reciprocal axes of the conventional cell.", "The remaining notes are on the crystal's structure and ground state.", "In our tests on oxides, the gap in r²SCAN with a U missed measured ones by 0.5 eV on average, and was about as often too wide as too narrow.", "r²SCAN+U can choose the wrong magnetic order, or give one to a crystal that really has none."], "values": {"conductivity_W_per_m_K": 25, "conductivity_by_axis_W_per_m_K": {"a": 16, "b": 29, "c": 30}, "principal_conductivities_W_per_m_K": [16, 29, 31], "isotopically_pure_conductivity_W_per_m_K": 26, "conductivity_in_100_nm_grains_W_per_m_K": 15, "conductivity_by_axis_within_one_100_nm_grain_W_per_m_K": {"a": 12, "b": 21, "c": 13}, "frequency_below_which_heat_is_carried_in_100_nm_grains_cm-1": {"50%": 144, "90%": 335}, "percent_of_heat_by_the_lowest_three_branches_in_100_nm_grains": 30, "lattice_thermal_diffusivity_mm2_per_s": 9.4, "isochoric_heat_capacity_MJ_per_m3_K": 2.69, "heat_carriers": {"median_free_path_nm": 41, "median_speed_km_per_s": 4.0, "median_lifetime_ps": 12, "percent_of_heat_capacity_that_carries_half_the_heat": 2.8}, "frequency_below_which_heat_is_carried_cm-1": {"50%": 91, "90%": 287}, "percent_of_heat_by_frequency_cm-1": {"0 to 50": 25, "50 to 100": 30, "100 to 150": 14, "150 to 200": 10, "200 to 250": 7, "250 to 300": 7, "300 to 350": 3, "350 to 400": 2, "over 400": 3}, "percent_of_heat_by_branch": {"1": 23, "2": 12, "3": 15, "4": 4, "5": 7, "6": 6, "7 to 24": 33}, "modes_that_carry_the_most_heat": [{"branch": 1, "at": "q = (1/9, 1/17, 0)", "equivalent_wavevectors": 4, "frequency_cm-1": 23, "speed_km_per_s": 5.4, "lifetime_ps": 160, "percent_of_heat": 4.7}, {"branch": 1, "at": "q = (1/9, 0, 0)", "equivalent_wavevectors": 2, "frequency_cm-1": 20, "speed_km_per_s": 6.0, "lifetime_ps": 190, "percent_of_heat": 4.2}, {"branch": 3, "at": "q = (0, 1/17, 1/7)", "equivalent_wavevectors": 4, "frequency_cm-1": 65, "speed_km_per_s": 7.5, "lifetime_ps": 54, "percent_of_heat": 3.2}, {"branch": 3, "at": "q = (0, 0, 1/7)", "equivalent_wavevectors": 2, "frequency_cm-1": 64, "speed_km_per_s": 8.1, "lifetime_ps": 68, "percent_of_heat": 2.8}, {"branch": 3, "at": "q = (1/9, 0, −1/7)", "equivalent_wavevectors": 2, "frequency_cm-1": 51, "speed_km_per_s": 6.7, "lifetime_ps": 83, "percent_of_heat": 2.3}, {"branch": 1, "at": "q = (1/9, 2/17, 0)", "equivalent_wavevectors": 4, "frequency_cm-1": 31, "speed_km_per_s": 4.2, "lifetime_ps": 87, "percent_of_heat": 1.3}, {"branch": 1, "at": "q = (2/9, 1/17, −1/7)", "equivalent_wavevectors": 4, "frequency_cm-1": 40, "speed_km_per_s": 5.0, "lifetime_ps": 53, "percent_of_heat": 1.1}, {"branch": 1, "at": "q = (0, 1/17, 0)", "equivalent_wavevectors": 2, "frequency_cm-1": 10, "speed_km_per_s": 1.7, "lifetime_ps": 720, "percent_of_heat": 1.1}], "heat_capacity_weighted_anharmonic_linewidth_percent_of_frequency": 0.77, "cubic_forces_at_classical_thermal_displacements_percent_of_harmonic": 16, "four_phonon_percent_of_heat_carrying_phonons_scattering": 18, "tunnelling_percent_of_conductivity": 1}, "structure": {"cell": {"a": 5.199, "b": 2.969, "c": 6.406, "beta": 106.51}, "sites": [["Ag", "1a", 0, 0, 0], ["Ag", "1e", 0.5, 0.5, 0], ["Mg", "1f", 0, 0.5, 0.5], ["Mn", "1g", 0.5, 0, 0.5], ["O", "2m", 0.1333, 0, 0.338], ["O", "2n", 0.4085, 0.5, 0.661]], "relaxed_in": "r²SCAN+U (U = 1.7 eV on Mn)", "starting_structure": "a calculated one, made by putting other elements into a structure from the Materials Project or the Crystallography Open Database and relaxing it with the learned potential PET-OMat"}, "ground_state": {"method": "r²SCAN+U", "program": "dft", "energy_above_hull_meV_per_atom": 0, "magnetic_order": "antiferromagnetic"}, "notes_on_the_results": {"notes": ["The direction of the lowest principal value lies along a.", "The conductivity would be 48% higher without four-phonon scattering, and 2% lower in the relaxation-time approximation. The rise without four-phonon scattering is more than those collisions' share suggests, partly since it rests on modes with little other scattering, which are sampled coarsely.", "Our own correction for the longest sound waves, which phono3py's mesh samples poorly, gives 10% of the conductivity.", "By the fitted force constants, the lowest optical mode at Γ is 82 cm⁻¹, moving the atoms mostly along b, with 96% of its kinetic energy on Ag (63% on Ag2 and 33% on Ag1); and the lowest mode of the waves that double the cell, at q = (0, 0, 1/2), is 41 cm⁻¹, moving the atoms mostly along b, with 43% of its kinetic energy on O (22% on O1 and 21% on O2), 40% on Mn and 17% on Mg. A mode can be low because its atoms are heavy, so these shares needn't show which atom is held most loosely.", "A separate calculation of its harmonic spectrum, by frozen waves, found no imaginary mode at its own wavevectors."]}, "run_times": {"this_property": ["Drawing of randomly displaced supercells: 2 s on 4 vCPUs (AMD EPYC).", "r²SCAN+U single point, 90 runs (spin-polarised): from 18 s (48 atoms, 12 k-points) to 1.9 min (80 atoms, 16 k-points) on 16 vCPUs (AMD EPYC), summing to 61 min.", "PBEsol+U single point, 7 runs (16 atoms, spin-polarised): from 7 s (30 k-points, light settings) to 14 s (48 k-points) on 4 vCPUs (AMD EPYC), summing to 64 s.", "PBEsol+U single point, 2 runs (16 atoms, spin-polarised): 15 s (192 k-points) and 17 s (240 k-points) on 16 vCPUs (AMD EPYC).", "PBEsol+U relaxation (16 atoms, 100 k-points, spin-polarised, 6 steps): 14 s on 16 vCPUs (AMD EPYC).", "PBEsol+U search for the lowest filling of the orbitals (16 atoms, 18 k-points, spin-polarised, light settings): 5 s on 4 vCPUs (AMD EPYC).", "PBEsol+U single point with band energies, 3 runs (16 atoms, 192 k-points, spin-polarised): from 15 s (bands at 45 k-points) to 32 s (bands at 195 k-points) on 16 vCPUs (AMD EPYC), summing to 63 s.", "PBEsol+U DFPT permittivity and Born charges with their ground state (16 atoms, 120 k-points, further k-points of its own for the field's response, spin-polarised): 2.0 min on 16 vCPUs (AMD EPYC).", "phono3py and FourPhonon, phonon Boltzmann transport with three-phonon scattering and randomly sampled four-phonon processes, after a fit of force constants to given forces (8 atoms, 1,071 three-phonon q-points): 5.5 min on 16 vCPUs (AMD EPYC).", "Together these used 19 vCPU-hours."]}}